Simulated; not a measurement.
{"formula": "La3MgNi3", "space_group": "Cmcm", "property": "optical response and colour of a metal", "method": {"name": "r²SCAN", "program": "dft", "known_error": "In our tests on 21 metals, its reflectance near 633 nm missed the measured one by 4 percentage points in the median, but by 19 to 28 in copper, TiN and AuAl₂, and in an earlier test by 38 in VN."}, "notes": ["The spectrum is that of independent particles, without local fields or spin–orbit coupling. The free electrons' damping isn't calculated, but taken as 0.1 eV. The transitions between bands are smeared by 0.1 eV, and their lifetimes, which would smooth peaks and dips, are left out.", "A reflectance is a flat surface's at normal incidence, and the colour is that of its mirror reflection in daylight. They and ε are means over polarisations. The film is free-standing and has that mean ε, and the sunlight is AM1.5G. The sphere is far smaller than the wavelength, and a value for a range is a mean over photon energy.", "r²SCAN misplaces the f levels of La, so the transitions from or to them are unreliable.", "The lowest plasmon is taken as the first energy at which ε₁ rises through zero with an ε₂ under 2, or under 5 if that zero is sharp. The strongest peak of energy loss can lie far higher. Over 8 eV ε₁ often grazes zero, so the plasmon can be many eV wide, and another zero could have counted. Its energy hasn't been tested against measurement."], "structure": {"cell": {"a": 4.394, "b": 10.087, "c": 14.051}, "sites": [["La", "4c", 0, 0.016, 0.25], ["La", "8f", 0, 0.2971, 0.1062], ["Mg", "4a", 0, 0, 0], ["Ni", "4c", 0, 0.7133, 0.25], ["Ni", "8f", 0, 0.4133, 0.5916]], "relaxed_in": "r²SCAN", "starting_structure": "a calculated one from the Alexandria database"}, "values": {"unscreened_plasma_energy_of_free_electrons_eV": 2.79, "least_unscreened_plasma_energy_over_polarisations_eV": 2.53, "polarisation_of_plasmon_and_onset": "along a", "lowest_plasmon_eV": 11.56, "interband_onset_eV": null, "reflectance_percent": {"450 nm": 58, "550 nm": 58, "633 nm": 56, "650 nm": 56}, "permittivity_at_633_nm": {"ε1": -0.26, "ε2": 22}, "interband_ε2": {"0.5 eV": 74, "0.75 eV": 51, "1 eV": 42, "1.25 eV": 29, "1.5 eV": 25, "2 eV": 22, "3 eV": 13, "5 eV": 4.4}, "plasmonic_quality_−ε1/ε2_at_633_nm": 0.01, "colour_CIELAB": {"L*": 80, "a*": -1, "b*": -1, "C*": 2}, "sunlight_absorbed_by_an_opaque_piece_percent": 39, "daylight_through_a_10_nm_film_percent": 20, "width_of_hyperbolic_range_eV": 0.0, "absorption_of_a_small_sphere_in_water_um2_per_um3": {"400 to 700 nm": 15, "700 to 1350 nm": 5.1}, "mean_interband_ε2_from_800_to_2500_nm": 41}, "ground_state": {"method": "r²SCAN", "program": "dft", "energy_above_hull_meV_per_atom": 45, "magnetic_order": "none"}, "notes_on_the_results": {"notes": ["The free electrons' plasma energy is 2.79 eV (3.2 along a, 2.5 along b and 2.6 along c). The plasmon is given for light polarised along a, where the crystal conducts best. With the transitions between bands, the lowest plasmon lies at 11.56 eV, where that polarisation's ε₁ rises through zero and ε₂, with the free electrons' part, is 0.83.", "For light polarised along a, the ε₂ of the transitions between bands is already over 1 at 0.3 eV, the lowest energy that is looked at, so no onset is given. A clear window, in which it stays under 1 just above the plasmon, is looked for only where the plasmon lies under 5 eV.", "At 633 nm, by axis, ε is −1.4 + 18i along a, 3.9 + 28i along b and −3.3 + 22i along c. Depending on the polarisation, it reflects 53% along a, 57% along b and 58% along c, a contrast of 5 points.", "The absorption of a small sphere of it in water has no strong, clear peak between 0.5 and 5 eV, but rises to 119 μm² per μm³ by 5 eV. The sphere's plasmon needs ε₁ near −3.5 and a small ε₂.", "From 1.26 eV to 2.13 eV, ε₁ is negative for one polarisation and positive for another. But to count as hyperbolic it has to be larger in size than ε₂ in both, and no such range is 0.05 eV wide. Within that stretch it comes nearest at 1.76 eV, where ε is −3.8 + 18i along a, 5.3 + 26i along b and −3.6 + 21i along c."]}, "run_times": {"this_property": ["r²SCAN single point with independent-particle optics (14 atoms, 240 k-points, 120-point k-mesh for the optics, 289 bands, k·p interpolation between the k-points): 70 s on 16 vCPUs (AMD EPYC)."]}}